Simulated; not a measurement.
{"formula": "Tb2SiCl2", "space_group": "P-3m1", "property": "point defect", "of": {"defect": "Fe on Tb's site"}, "method": {"name": "HSE06 supercell at one k-point, with the atoms held where r²SCAN+rVV10 left them after a search in PBEsol, and corrected for its size", "program": "VASP 6.6.1, with our DFT code for the band gap and the permittivities, and pydefect 0.10.1 for the correction", "known_error": "Twelve levels of V to Ni in five semiconductors, none an oxide or halide, lay 0.2 eV too near the valence band on average and up to 0.75; those tests had no host whose gap r²SCAN closes."}, "notes": ["Where Fe has a partly filled d or f shell, its levels are less sure, since its structures and spins come from semilocal functionals, and a hybrid too can misplace such a shell.", "Only the nearest neighbours are listed, so longer bonds may be left out.", "The remaining notes are on the crystal's structure and ground state.", "Tb is calculated as trivalent, with its 4f electrons held in the core, so their moment and levels are left out. Its PAW file is pslibrary's, regenerated with an added f projector that was set by agreement with VASP."], "caution": "Some of these results are doubtful; see the notes after them.", "values": {"host_band_gap_eV": 0.19, "stable_charges": [0, -1], "transition_levels": [{"charges": "0/-1", "above_valence_band_eV": 0.12, "below_conduction_band_eV": 0.07}]}, "structure": {"cell": {"a": 4.056, "c": 9.167}, "sites": [["Tb", "2d", "1/3", "2/3", 0.1772], ["Si", "1a", 0, 0, 0], ["Cl", "2d", "1/3", "2/3", 0.6533]], "relaxed_in": "r²SCAN+rVV10", "starting_structure": "a calculated one from the Open Quantum Materials Database"}, "ground_state": {"method": "r²SCAN+rVV10", "program": "our DFT code", "energy_above_hull_meV_per_atom": 0, "magnetic_order_without_4f_moments": "none"}, "notes_on_the_results": {"notes": ["Charges from +3 to −3 were calculated, in a supercell of 50 atoms whose images lie 10.7 Å apart. There, at one mean-value k-point, away from Γ, VASP relaxed 34 defect structures with PBEsol, and then, with r²SCAN+rVV10, the best at each charge that the defect held. A relaxation stops, often at its first step in the second functional, once it is predicted to gain under 4 meV more in the first or 8 meV in the second, and that gain is counted. One that runs out of steps may have up to 50 meV left. The size correction (after Kumagai and Oba) uses a static permittivity of 6 to 36 by axis, from our DFT code's perturbation theory with r²SCAN. That functional gives this crystal next to no gap, so the permittivity is a rough one, from a coarse k-mesh that avoids the points of high symmetry.", "VASP then ran HSE06 on six of the defect's structures and on the perfect cell, with the atoms held. Those are the states that were stable in r²SCAN or might become so, with any other spin that lay lowest in PBEsol but that neither of the two could hold, and the hybrid hasn't tested any other charge. The valence-band top is the perfect cell's highest level, moved by r²SCAN's step from its k-point to the true top, and the gap of 0.2 eV is HSE06's by our DFT code. The 4f electrons of Tb are held in the core, so any band edge, level or trapping that they would bring is left out.", "As the Fermi level rises through the gap, the defect's charge goes from 0 to −1. (0/−1) lies 0.12 eV above the valence-band top and 0.07 eV below the conduction-band bottom. No positive state was found to be stable in the gap (though the crossing (+2/0) lies only 0.04 eV inside the valence band).", "Counting from the valence-band top, the study from r²SCAN+rVV10's energies, in the same gap, has (0/−1) at 0.15 eV.", "At a charge of −1, with four unpaired electrons and 88% of the atoms' spin on one Fe, it has 3 Si at 2.36 Å, where Tb had 3 Cl at 2.81 Å and 3 Si at 2.85 Å (of which 3 Cl are now 3.84 to 3.87 Å away), and lies 1.1 Å off the site. At a charge of 0, with five unpaired electrons and 81% of the atoms' spin on one Fe, it has 3 Si at 2.35 Å, where Tb had 3 Cl at 2.81 Å and 3 Si at 2.85 Å (of which 3 Cl are now 3.70 Å away), and lies 0.9 Å off the site.", "In HSE06 some of the charge is in a band at a charge of +3 and +1, so those are left out.", "In r²SCAN another spin lay about as low at a charge of 0. The hybrid may not have been run with that spin, so such a charge may be more stable than it seems here.", "The level (0/−1) lies so near the conduction-band bottom that the charge −1 may not be stable.", "In r²SCAN+rVV10 the crystal's bands meet or nearly do, so its step to the valence-band top is rough.", "The remaining notes are on the crystal's structure and ground state.", "The ground state's bands, in r²SCAN+rVV10, touch or overlap only slightly, and that functional can close a real gap."]}, "run_times": {"this_property": ["Our DFT code, r²SCAN single point, 2 runs (5 atoms): 5 s (72 k-points) and 11 s (882 k-points) on 4 vCPUs (Intel Xeon).", "Our DFT code, r²SCAN single point with band energies, 3 runs (5 atoms): from 5 s (196 k-points, bands at 4 k-points) to 18 s (450 k-points, bands at 207 k-points) on 4 vCPUs (Intel Xeon), summing to 30 s.", "Our DFT code, r²SCAN single point with band energies (5 atoms, 450 k-points, bands at 640 k-points): 15 s on 16 vCPUs (Intel Xeon).", "Our DFT code, HSE06 single point (5 atoms, 144 k-points): 20 s on 16 vCPUs (Intel Xeon).", "Our DFT code, HSE06 single point with band energies (5 atoms, 144 k-points, bands at 6 k-points): 51 s on 16 vCPUs (Intel Xeon).", "Our DFT code, r²SCAN DFPT permittivity and Born charges with their ground state (5 atoms, 81 k-points): 1.9 min on 4 vCPUs (Intel Xeon).", "Our DFT code, r²SCAN DFPT Γ-point phonons with their ground state (5 atoms, 81 k-points): 2.8 min on 4 vCPUs (Intel Xeon).", "pydefect, finite-size charge corrections, 43 runs: 2 to 4 s each on 4 vCPUs (AMD EPYC), summing to 1.8 min.", "Its runs, timed or not, include those on the perfect crystal, and the semilocal search for the defect's structures."]}}